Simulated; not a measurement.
{"title": "Diffusion of Ni through RhAl, by Al vacancies", "series": ["Guests in RhAl, on the Al site", "Ni in intermetallic compounds, on a host atom's site"], "method": "Plane-wave PAW DFT in our DFT code, in a neutral periodic cell of the ideal crystal, of fixed size, at 0 K, with no zero-point energy or spin–orbit coupling. The learned potential PET-OMat-S 1.0 proposed starting structures, and gives none of the values. r²SCAN relaxed them with quicker settings: a 2×2×2 k-mesh, a smearing of 0.2 eV, coarser grids, larger cores for a host's late metals, and plane waves that fade out around 390 eV. r²SCAN's energies are single points at those structures, on a 8×8×8 mesh (interpolated from a coarser one) with that cutoff at 510 eV and a search for lower electronic and magnetic states, and are extrapolated from a smearing of 0.1 eV to none. PBEsol, RPBE and optB86b-vdW gave single points on the coarse mesh, with spin only where r²SCAN has moments and with those structures stretched to each one's own lattice, and take r²SCAN's correction for the mesh.", "search": "The potential found 14 forms and tried 49 paths between them. r²SCAN then made 15 relaxations, screened the saddles that could matter by single points, and made 5 climbing-image elastic bands, from bent starts. No saddle's vibrations were calculated. The search allows one vacancy, within 5.4 Å of the guest, and at most one host atom on a wrong site, so it leaves out clusters of vacancies. This is diffusion through the perfect lattice, while in a real film grain boundaries are often much faster.", "definitions": "The migration barrier is the highest saddle of the lowest path found on which the guest can travel without end, over the defect's lowest form. The pair has to travel as a whole, so the vacancy must also get round the guest, or leave it and come back. A binding energy is positive where the two attract. The activation energies are the highest saddle over the lone guest on its site, with and without the cost of making the vacancy, and hold at low temperature while few guests are paired. But where a vacancy costs less than the binding energy, most guests on these sites are paired in equilibrium, so the one with equilibrium vacancies counts from the pair, and equals the migration barrier. Clusters aren't allowed for. A guest that prefers another sort of site has to pay that difference too. A removed host atom goes to a reservoir at either of two limits. Each is where the host meets that pure element (face-centred cubic Rh; face-centred cubic Al) or, if that comes first, where the other element's vacancies cost nothing. Each method has its own limits, which are named as in r²SCAN. These are outer bounds, which ignore antisites, the host's other compounds and any that the guest would form. A relaxation volume is by how much the defect would swell a free crystal, and directions are on the conventional cell's three axes.", "known_errors": "Against measurements, the main method's activation energies with equilibrium vacancies, taken at a pure element's chemical potential or midway between the two and not at these records' narrower limits, were 51% off on average (2.25 eV, and at worst 101% too high, for Mo in MoSi₂) for 10 cases in TiC, ZrC, NbC, NiAl, MoSi₂, TiSi₂, CoSi₂ and TiN, and 9 were too high. That misses our mark for the values. The other functionals erred alike. The cell's size and the search's limits explain a part. The rest, which wasn't tested, is probably that real samples are off stoichiometry, and diffuse by clusters of defects or along boundaries. So diffusion in a real film may be many decades faster. The barrier wasn't checked apart from the other terms. In tests, a final mesh 1.6 times as dense moved 9 barriers by 0.01 eV on average (0.4% of their size, and 0.03 eV at most), and 21 vacancies' formation energies by 0.03 eV on average (1.4% of their size, and 0.13 eV at most). Cells of twice the size moved 14 barriers by 0.09 eV on average (3.0% of their size, and 0.39 eV at most), and 12 vacancies' formation energies by 0.07 eV on average (2.3% of their size, and 0.29 eV at most). VASP in our DFT code's place moved 7 barriers by 0.01 eV on average (0.3% of their size, and 0.02 eV at most), and 4 vacancies' formation energies by 0.01 eV on average (0.3% of their size, and 0.02 eV at most). The search can miss a lower path or form. Of 53 routes that a test searched again, twice as hard and with other potentials, 4 ended with a saddle or a resting form over 0.1 eV lower, and 2 with one that much higher, by up to 23% of the barrier. Binding energies are less sure in proportion. The denser mesh moved 7 of them by 0.03 eV on average (9% of their size, and 0.06 eV at most), and the larger cells moved 10 by 0.04 eV (10%, and 0.14 eV at most).", "host": {"name": "RhAl", "structure": "CsCl type", "space_group": "Pm-3m (221)", "r²SCAN lattice constants, Å": [2.979, 2.979, 2.979], "r²SCAN bulk modulus, GPa": 213, "supercell": "108 sites, at least 12.64 Å from their images", "formation energy, eV per atom": {"r²SCAN": -1.16, "PBEsol": -1.09, "RPBE": -1.06, "optB86b-vdW": -1.07}, "r²SCAN mean Bader charges, e": {"Rh": -2.15, "Al": 2.15}, "r²SCAN chemical potentials, in eV from the pure elements'": {"Rh-rich (where Al vacancies cost nothing)": {"Rh": -0.2, "Al": -2.13}, "Al-rich (where Rh vacancies cost nothing)": {"Rh": -1.99, "Al": -0.34}}}, "values": {"migration barrier, eV": {"r²SCAN": 2.6, "PBEsol": 2.88, "RPBE": 2.56, "optB86b-vdW": 2.72}, "vacancy's formation energy, eV": {"against pure Al": {"r²SCAN": 2.13, "PBEsol": 2.22, "RPBE": 1.89, "optB86b-vdW": 2.02}, "Rh-rich (where Al vacancies cost nothing)": {"r²SCAN": 0.0, "PBEsol": 0.05, "RPBE": 0.0, "optB86b-vdW": 0.0}, "Al-rich (where Rh vacancies cost nothing)": {"r²SCAN": 1.78, "PBEsol": 1.98, "RPBE": 1.59, "optB86b-vdW": 1.73}}, "activation energy with equilibrium vacancies, eV": {"Rh-rich (where Al vacancies cost nothing)": {"r²SCAN": 2.75, "PBEsol": 3.1, "RPBE": 2.73, "optB86b-vdW": 2.89}, "Al-rich (where Rh vacancies cost nothing)": {"r²SCAN": 4.53, "PBEsol": 5.03, "RPBE": 4.31, "optB86b-vdW": 4.62}}, "binding energy of the lowest pair, eV": {"r²SCAN": -0.15, "PBEsol": -0.17, "RPBE": -0.17, "optB86b-vdW": -0.17}, "activation energy at a fixed concentration of vacancies, eV": {"r²SCAN": 2.75, "PBEsol": 3.05, "RPBE": 2.73, "optB86b-vdW": 2.89}, "r²SCAN binding energy of a pair 5.16 Å apart, eV": -0.15, "the path's highest hop that moves the guest": {"in which": "the guest moves 2.93 Å", "its top over the lowest pair, eV": {"r²SCAN": 2.6, "PBEsol": 2.88, "RPBE": 2.56, "optB86b-vdW": 2.72}}, "directions": "That barrier is for travel in all three dimensions.", "agreement": "r²SCAN, PBEsol, RPBE and optB86b-vdW put the migration barrier from 2.56 to 2.88 eV, a spread of 12% of r²SCAN's value."}, "rates": {"about": "Each is log₁₀ of a rate in s⁻¹, as ν exp(−E/kT) with that functional's energy. ν is 4.8 THz, the frequency in a sine-shaped well of the limiting hop's r²SCAN height, length and mass. That leaves out the entropy and the number of equivalent hops, which can add two or more decades, and an error of 0.1 eV is 0.75 decades at 400 °C.", "one pair's passages over the highest saddle": {"100 °C": {"r²SCAN": -22.5, "PBEsol": -26.3, "RPBE": -21.8, "optB86b-vdW": -24.0}, "400 °C": {"r²SCAN": -6.8, "PBEsol": -8.9, "RPBE": -6.4, "optB86b-vdW": -7.7}, "800 °C": {"r²SCAN": 0.5, "PBEsol": -0.9, "RPBE": 0.7, "optB86b-vdW": -0.1}}}, "the lowest form, in r²SCAN": {"form": "The guest is on a site of Al, 0.01 Å from its centre. Empty site: Al (4.2 Å from the guest).", "guest's nearest atoms' distances, Å": {"Rh": [2.59, 2.59, 2.6, 2.6, 2.6, 2.6, 2.61, 2.61], "Al": [2.92, 2.92, 2.92, 2.93, 2.94, 2.94]}, "guest's Bader charge, e": 0.14, "guest's Bader volume, Å³": 10.8, "guest's moment, μB": 0.84, "relaxation volume, Å³": -7.9, "atoms around the guest (x y z from it, Å)": "Rh 1.49 1.51 1.48; Rh 1.49 -1.51 1.49; Rh 1.50 -1.50 -1.52; Rh -1.52 -1.50 1.49; Rh 1.50 1.50 -1.51; Rh -1.52 1.50 1.50; Rh -1.51 -1.50 -1.51; Rh -1.51 1.50 -1.51; Al 0.01 -2.92 0.01; Al 0.01 2.92 0.01; Al 0.05 0.00 2.92; Al 2.93 0.00 0.05; Al -0.01 0.00 -2.94; Al -2.94 0.00 -0.01"}, "the highest saddle, in r²SCAN": {"on a hop in which": "the guest moves 2.93 Å", "guest's nearest atoms' distances, Å": {"Rh": [2.33, 2.33, 2.33, 2.34]}, "guest's Bader charge, e": 0.3, "guest's Bader volume, Å³": 12.9, "guest's moment, μB": 1.08, "relaxation volume, Å³": 0.1, "atoms around the guest (x y z from it, Å)": "Rh -1.64 0.00 1.66; Rh -1.65 0.00 -1.65; Rh 1.64 0.00 1.66; Rh 1.65 0.00 -1.65; Al 0.00 1.47 -2.93; Al 0.00 -1.47 -2.93; Al 2.93 1.47 0.00; Al 2.93 -1.47 0.00; Al -2.93 1.47 0.00; Al -2.93 -1.47 0.00; Al 0.00 -1.47 2.94; Al 0.00 1.47 2.94"}, "path": {"about": "Energies here are r²SCAN's with the quicker settings, over form A, which is the lowest with the final ones. These hops can be repeated without end, and each round advances the guest by 2.11 Å along [1 0 -1] on average.", "forms": {"A": {"energy, eV": 0.0, "form": "The guest is on a site of Al, 0.01 Å from its centre. Empty site: Al (4.2 Å from the guest)."}, "B": {"energy, eV": 0.19, "form": "The guest is on a site of Al, 0.02 Å from its centre. Empty site: Al (3.0 Å from the guest)."}}, "hops": [{"from": "A", "to": "B", "in which": "an atom of Al moves 2.86 Å", "top, eV": 2.18}, {"from": "B", "to": "B", "in which": "the guest moves 2.93 Å", "top, eV": 2.64}, {"from": "B", "to": "A", "in which": "an atom of Al moves 2.86 Å", "top, eV": 2.18}]}, "run_times": ["r²SCAN relaxation of the perfect supercell, in our DFT code (108 atoms): 87 s on 16 vCPUs (AMD EPYC).", "r²SCAN single points at the full cutoff, on the fine mesh with a search for lower electronic states, and on the coarse mesh, in our DFT code, 6 runs (107 to 108 atoms): 49 to 150 s each on one H100.", "single points in PBEsol, RPBE, optB86b-vdW, in our DFT code, 4 runs (107 to 108 atoms): 10 to 83 s each on one H100.", "relaxations of a reference crystal or molecule in each functional, in our DFT code, 8 runs (1 to 2 atoms): 6 to 23 s each on 8 vCPUs (AMD EPYC, Intel Xeon).", "a search for forms and paths with the learned potential PET-OMat-S 1.0, which only proposes structures (107 atoms): 333 s on 8 vCPUs (AMD EPYC).", "a stretch of the search for the lowest path, which is many r²SCAN relaxations and elastic bands, in our DFT code (107 atoms): 294 s on one H100.", "a search for single sites' forms with the learned potential PET-OMat-S 1.0, which only proposes structures, 2 runs (107 to 108 atoms): 50 to 154 s each on 4 vCPUs (AMD EPYC, Intel Xeon).", "r²SCAN relaxations of one site, in our DFT code, 2 runs (107 to 108 atoms): 57 to 188 s each on 8 vCPUs (AMD EPYC, AMD EPYC 9755)."]}